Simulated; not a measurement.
{"formula": "NiPt4Au", "space_group": "P4/mmm", "property": "orbital make-up of the electronic states", "method": {"name": "r²SCAN, with Löwdin's projections of the states", "program": "our DFT code", "known_error": "In our tests on 61 crystals, our DFT code and VASP agreed within 0.05 eV on a centre and 1 point on a share nine times in ten, but another choice of orbitals often changes a share by 10 to 60% of itself, and typically moves a centre by 0.1 eV, or by 0.3 for an early metal's d and 0.7 for a metal's p."}, "notes": ["Our DFT code projects the states on free atoms' orbitals, made orthogonal by Löwdin's method, and our own script averages over energy, so counts and shares are approximate.", "A shell's centre is the mean energy of the middle 80% of its filled states, over all its element's atoms, and its marks are the means around their 10% and 90% points. Its count includes its share of the bonds, so a formally empty shell has one too.", "Energies are from the Fermi level, and states are counted down to −12 eV. A shell may have gaps between its marks, so its centre is a mean and needn't be a level. Weight in a distant band can pull a mark far out, and the centre too.", "Densities of states are of both spins, and are converged to about 5%, except beside narrow peaks and in dips. Those at the Fermi level are averaged over about 0.1 eV, so beside a steep edge they take in its tail.", "The rest of the states lies in shells that aren't named, such as most elements' outer s, or in no orbital, as between the atoms. Most metals' empty p shells aren't projected on, so their neighbours' counts and shares take in part of that weight.", "These states are calculated without spin–orbit coupling, which would split Au 5d and Pt 5d.", "The remaining notes are on the crystal's structure and ground state.", "r²SCAN can give a metal moments that are too large, or that the real one lacks, and can choose the wrong order."], "values": {"filled_shells": {"Ni 3d": {"electrons_per_atom": 8.7, "centre_eV": -2.27, "lower_mark_eV": -4.6, "upper_mark_eV": -0.6}, "Pt 5d": {"electrons_per_atom": 9.0, "centre_eV": -3.18, "lower_mark_eV": -5.9, "upper_mark_eV": -0.6}, "Au 5d": {"electrons_per_atom": 9.7, "centre_eV": -4.27, "lower_mark_eV": -6.4, "upper_mark_eV": -1.6}}, "states_at_the_fermi_level_per_eV_per_atom": 0.65, "mean_states_per_eV_per_atom_in_ranges_from_the_fermi_level": {"−1.5 to 0 eV": 1.47, "−0.3 to 0 eV": 1.04, "0 to 0.3 eV": 0.62, "0 to 1.5 eV": 0.5}, "shares_at_the_fermi_level_percent": {"Pt 5d": 66, "Ni 3d": 17, "Au 5d": 5, "the rest": 12}, "states_at_the_fermi_level_per_eV_per_atom_of_its_element": {"Ni 3d": 0.68, "Pt 5d": 0.65, "Au 5d": 0.18}}, "structure": {"cell": {"a": 2.767, "c": 11.696}, "sites": [["Ni", "1a", 0, 0, 0], ["Pt", "2g", 0, 0, 0.3186], ["Pt", "2h", 0.5, 0.5, 0.146], ["Au", "1d", 0.5, 0.5, 0.5]], "relaxed_in": "r²SCAN", "starting_structure": "a calculated one from the Alexandria database"}, "ground_state": {"method": "r²SCAN", "program": "our DFT code", "energy_above_hull_meV_per_atom": 31, "magnetic_order": "ferromagnetic"}, "notes_on_the_results": {"notes": ["Within 1.5 eV of the Fermi level the density of states, per eV and atom and averaged over about 0.1 eV, is highest (1.81) at −0.55 eV. Within 1.5 eV of the Fermi level it is lowest (0.26) at the upper end of that range."]}, "run_times": {"this_property": ["Our DFT code, r²SCAN single point with density of states (6 atoms, 507 k-points, 3,456-point k-mesh for the density of states, spin-polarised): 27 s on 16 vCPUs (AMD EPYC)."]}}